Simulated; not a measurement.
{"formula": "TaNbO5", "space_group": "P2_1/c", "property": "electric field gradients and quadrupole couplings", "method": {"name": "r²SCAN", "program": "dft", "known_error": "In our tests on 74 crystals, 83 quadrupole couplings of various elements lay typically 10% from the measured ones, and within 25% four times in five, though small ones can be far off."}, "notes": ["The gradients are for atoms at rest. Vzz is the tensor's principal value of largest size. A coupling is the size of eQVzz/h, for the isotope's tabulated quadrupole moment Q (Stone, IAEA, INDC(NDS)-0833, 2021). A site's number counts its element's sites in the structure's order.", "Spin–orbit coupling is left out, which can move the gradients at and beside Ta. In our tests it moved some heavy elements' by next to nothing, and Bi's in Bi₂Se₃ by over half.", "The remaining notes are on the crystal's structure and ground state.", "Another structure of this formula, one from our own calculations in space group P-1, lies 86 meV per atom below the crystal.", "In a wide-gap oxide of Ti, V, Nb, Ta, Mo or W, the gap in r²SCAN is typically 0 to 15% below the measured edge of absorption, by our tests."], "caution": "Some of these results are doubtful; see the notes after them.", "structure": {"cell": {"a": 14.183, "b": 5.681, "c": 14.202, "beta": 120.06}, "sites": [["Ta", "4e", 0.1554, 0.2386, 0.0942], ["Ta", "4e", 0.3451, 0.7371, 0.939], ["Nb", "4e", 0.0554, 0.7433, 0.2032], ["Nb", "4e", 0.4451, 0.2425, 0.1478], ["O", "4e", 0.0054, 0.0227, 0.2433], ["O", "4e", 0.0767, 0.2439, 0.4438], ["O", "4e", 0.116, 0.0175, 0.6518], ["O", "4e", 0.1247, 0.5392, 0.6378], ["O", "4e", 0.1962, 0.7527, 0.3404], ["O", "4e", 0.3037, 0.2442, 0.6427], ["O", "4e", 0.383, 0.5199, 0.5362], ["O", "4e", 0.379, 0.0417, 0.5128], ["O", "4e", 0.422, 0.7368, 0.3658], ["O", "4e", 0.4955, 0.521, 0.2378]], "relaxed_in": "r²SCAN", "starting_structure": "a calculated one from the Materials Project"}, "values": {"sites": {"Ta1": {"Vzz_1e21_V_per_m2": -1.34, "asymmetry": 0.91, "isotope": "181Ta", "quadrupole_coupling_size_MHz": 103, "highest_NQR_line_MHz": 20.0}, "Ta2": {"Vzz_1e21_V_per_m2": 1.46, "asymmetry": 0.16, "isotope": "181Ta", "quadrupole_coupling_size_MHz": 112, "highest_NQR_line_MHz": 23.9}, "Nb1": {"Vzz_1e21_V_per_m2": -1.79, "asymmetry": 0.29, "Vzz_axis": "at 25° to its shortest bond (to O)", "isotope": "93Nb", "quadrupole_coupling_size_MHz": 13.8, "highest_NQR_line_MHz": 2.29}, "Nb2": {"Vzz_1e21_V_per_m2": -1.78, "asymmetry": 0.34, "Vzz_axis": "at 27° to its shortest bond (to O)", "isotope": "93Nb", "quadrupole_coupling_size_MHz": 13.8, "highest_NQR_line_MHz": 2.28}, "O1": {"Vzz_1e21_V_per_m2": 0.99, "asymmetry": 0.4, "isotope": "17O", "quadrupole_coupling_size_MHz": 0.614, "highest_NQR_line_MHz": 0.179}, "O2": {"Vzz_1e21_V_per_m2": 2.29, "asymmetry": 0.34, "isotope": "17O", "quadrupole_coupling_size_MHz": 1.42, "highest_NQR_line_MHz": 0.416}, "O3": {"Vzz_1e21_V_per_m2": 2.57, "asymmetry": 0.37, "isotope": "17O", "quadrupole_coupling_size_MHz": 1.59, "highest_NQR_line_MHz": 0.465}, "O4": {"Vzz_1e21_V_per_m2": 2.2, "asymmetry": 0.3, "isotope": "17O", "quadrupole_coupling_size_MHz": 1.36, "highest_NQR_line_MHz": 0.401}, "O5": {"Vzz_1e21_V_per_m2": 2.47, "asymmetry": 0.19, "isotope": "17O", "quadrupole_coupling_size_MHz": 1.53, "highest_NQR_line_MHz": 0.456}, "O6": {"Vzz_1e21_V_per_m2": 2.48, "asymmetry": 0.22, "isotope": "17O", "quadrupole_coupling_size_MHz": 1.54, "highest_NQR_line_MHz": 0.457}, "O7": {"Vzz_1e21_V_per_m2": 2.55, "asymmetry": 0.35, "isotope": "17O", "quadrupole_coupling_size_MHz": 1.58, "highest_NQR_line_MHz": 0.463}, "O8": {"Vzz_1e21_V_per_m2": 2.21, "asymmetry": 0.3, "isotope": "17O", "quadrupole_coupling_size_MHz": 1.37, "highest_NQR_line_MHz": 0.403}, "O9": {"Vzz_1e21_V_per_m2": 2.26, "asymmetry": 0.36, "isotope": "17O", "quadrupole_coupling_size_MHz": 1.4, "highest_NQR_line_MHz": 0.409}, "O10": {"Vzz_1e21_V_per_m2": 1.01, "asymmetry": 0.42, "isotope": "17O", "quadrupole_coupling_size_MHz": 0.628, "highest_NQR_line_MHz": 0.182}}}, "ground_state": {"method": "r²SCAN", "program": "dft", "energy_above_hull_meV_per_atom": 89, "magnetic_order": "none"}, "notes_on_the_results": {"notes": ["By Löwdin's projections, Nb1's d orbitals hold 2.92 electrons, and dxy + dx²−y² − (dxz + dyz)/2 − dz² is −0.04, with z along the axis of Vzz; Nb2's d orbitals hold 2.92 electrons, and dxy + dx²−y² − (dxz + dyz)/2 − dz² is −0.03, with z along the axis of Vzz. These counts move charge from anions to cations, so they compare only between sites with like neighbours, and to about 0.03 electron. A positive imbalance makes Vzz more positive, but uneven p orbitals, which aren't counted, often outweigh it.", "Where the asymmetry is near 1, Vzz's sign and axis say little."]}, "run_times": {"this_property": ["r²SCAN single point with electric field gradients (56 atoms, 40 k-points): 32 s on 16 vCPUs (AMD EPYC).", "r²SCAN single point (56 atoms, 40 k-points): 66 s on 16 vCPUs (AMD EPYC).", "Together these used 26 vCPU-minutes."]}}